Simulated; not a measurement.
{"formula": "HfZr2Ni3PdAs4", "space_group": "Pm", "property": "plasma frequency and Fermi velocity", "method": {"name": "r²SCAN", "program": "The DFT code and BoltzTraP2 26.3.1", "known_error": "In our tests on 28 metals, its plasma frequencies missed the measured ones by 13% in the median and were mostly too high, most of all in the magnets Fe and FeSn, at 1.7 and 2.6 times the measured."}, "notes": ["BoltzTraP2 interpolated the bands from 819 irreducible k-points. The sums over the Fermi surface are at 300 K, without spin–orbit coupling. The plasma frequency is Drude's, unscreened. All electrons are taken to have one mean free path λ, which isn't calculated. Correlations that make electrons heavier are left out."], "caution": "Some of these results are doubtful; see the notes after them.", "structure": {"cell": {"a": 6.548, "b": 3.824, "c": 7.317, "beta": 90.16}, "sites": [["Hf", "1a", 0, 0, 0], ["Zr", "1b", 0.058, 0.5, 0.3817], ["Zr", "1b", 0.5456, 0.5, 0.5102], ["Ni", "1a", 0.3632, 0, 0.2522], ["Ni", "1a", 0.9046, 0, 0.6353], ["Ni", "1b", 0.1498, 0.5, 0.7536], ["Pd", "1b", 0.6691, 0.5, 0.1205], ["As", "1a", 0.2704, 0, 0.5904], ["As", "1a", 0.7648, 0, 0.3272], ["As", "1b", 0.2853, 0.5, 0.0624], ["As", "1b", 0.7787, 0.5, 0.7989]], "relaxed_in": "r²SCAN", "starting_structure": "a calculated one from the Open Quantum Materials Database"}, "values": {"plasma_frequency_eV": 1.01, "rms_fermi_velocity_1e5_m_per_s": 2.36, "resistivity_times_mean_free_path_1e-16_ohm_m2": 122, "lowest_plasma_frequency_eV": 0.8, "highest_plasma_frequency_eV": 1.19, "resistivity_times_mean_free_path_along_best_axis_1e-16_ohm_m2": 89.5, "resistivity_times_mean_free_path_along_worst_axis_1e-16_ohm_m2": 189}, "ground_state": {"method": "r²SCAN", "program": "dft", "energy_above_hull_meV_per_atom": 38, "magnetic_order": "none"}, "notes_on_the_results": {"notes": ["The plasma frequency is 1.19 eV along b, 1.02 at 6° from [101] and 0.80 at 12° from [10−1], with a root mean square of 1.01. On their own k-mesh, these sums have 0.12 states per eV and atom at the Fermi level.", "The resistivity times λ is 89.5 × 10⁻¹⁶ Ω m² along b, 122 at 8° from [101] and 189 at 14° from [10−1], with a harmonic mean of 122.", "In this method it has few carriers, whose number rests on a slight overlap of the bands, so these figures are only rough."]}, "run_times": {"this_property": ["r²SCAN single point with band energies, 5 runs (11 atoms, 240 k-points): from 22 s (bands at 120 k-points) to 58 s (bands at 819 k-points) on 16 vCPUs (AMD EPYC), summing to 3.0 min.", "BoltzTraP2, band interpolation and Boltzmann transport, 3 runs (11 atoms, 4 bands): from 3 s (120 irreducible k-points) to 8 s (819 irreducible k-points) on 4 vCPUs (AMD EPYC), summing to 14 s.", "Together these used 49 vCPU-minutes."]}}